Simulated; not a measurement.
{"material": "amorphous SiO₂/largely crystalline HfO₂ with an oxide layer of 75% Dy and 25% Rb", "family": "dipole layers between amorphous silica and largely crystalline hafnia", "design": {"dopant": "Rb", "codopant": "Dy", "share": 75}, "added_cations_1e14_per_cm2": {"Dy": 5.44, "Rb": 1.81}, "method": "Learned potentials made this structure. NEP89 quenched the two films, and PET-MAD relaxed them, and then, with every mass set to 25 u, melted the middle of the stack at 5000 K, held it at 3200 K for 4.5 ps, cooled it to 1400 K in 9 ps and then to 100 K, and relaxed it. r²SCAN in our DFT code at 500 eV (PAW, Γ point, dipole correction) then relaxed it for up to 12 steps, towards 0.12 eV/Å. Atoms tagged 0 stayed where the potentials put them, and those tagged 2 moved as one body. The undoped stacks' and crystalline oxides' values were calculated beforehand in our DFT code, with the same PAW files. A threshold shift is the vacuum step of a blank, which is the same stack with a layer of HfO₂, less this stack's. The learned potential is poor for open 4f shells, so it melted Y in place of Dy, and only the DFT relaxation tells the two apart. There Dy is trivalent, with its 4f electrons held in the core, so their levels are left out of the gap.", "check_against_measurements": "This method missed its check: for six elements, differences between mean shifts were 0.32 V off, where 0.25 was allowed and predicting no change gives 0.44. That supports a large change's direction, and not its size. The other quantities are unchecked. Measured with Dy alone, in other stacks: about −0.25 V from a 1 nm cap, of which an unknown share reached the interface (Van Elshocht et al., Journal of Vacuum Science and Technology B 27, 209, 2009). No measured shift was compared for Rb.", "limits": "There is no silicon channel, gate metal or fixed charge, and the layer was put at the interface by hand. The potentials have no explicit long-range electrostatics. PET-MAD's energies favour large dipoles more than r²SCAN's do, so it probably exaggerates differences between layers. The slab's free faces can set its gap. The melt's height is fixed by an assumed volume for each oxide, which the added thickness mostly repeats.", "note": "This is one small glass. Its step scatters from glass to glass by 0.6 to 1.2 V, depending on the layer, so only the mean of many is a prediction. A state's shares are as our DFT code divides it among the atoms, and another division would give other shares.", "caution": "Some of these results are doubtful; see the notes after them.", "zero_of_the_shifts": "The blank only adds HfO₂ to HfO₂, which should shift nothing, yet its vacuum step lies 0.26 ± 0.05 V from that of the stack with no layer, for an unknown cause. So the zero of these shifts is unsure by about that much, and those from the blank were mostly more negative than the measured ones.", "threshold_shift_of_all_cells_V": {"mean": -0.789, "standard_error": 0.092, "cells": 127, "mean_from_the_stack_with_no_layer": -0.521}, "r2SCAN": {"vacuum_step_hafnia_less_silica_eV": -1.464, "slab_gap_eV": 2.824, "highest_filled_state_shares": {"O": 0.91, "Si": 0.06, "Hf": 0.0, "Rb": 0.03, "Dy": 0.0}, "lowest_empty_state_shares": {"O": 0.4, "Si": 0.0, "Hf": 0.6, "Rb": 0.0, "Dy": 0.0}, "threshold_shift_V": 0.125, "largest_force_left_eV_per_angstrom": 0.116, "dopants": {"Dy": {"effective_coordination_number": 5.74, "oxygen_bond_angstrom": 2.277, "share_of_its_oxygens_on_Si": 0.38, "share_of_its_oxygens_on_Hf": 0.69}, "Rb": {"effective_coordination_number": 8.1, "oxygen_bond_angstrom": 2.968, "share_of_its_oxygens_on_Si": 1.0, "share_of_its_oxygens_on_Hf": 0.16}}, "Si_O_Si_bridges": 41, "oxygens_on_one_Si": 14, "O_O_bonds": 0}, "structure_from_the_learned_potentials": {"cell_angstrom": [10.5, 10.5, 29.0], "elements": "O Si O O O O Si O O O Si O O O Si O O Si O Si O Si O O O Si O Si Si O Si Si O O O O Si O O O O O Si O O O O O Si Si Si Si O O O O O O O O Si O O Si Si Si O O Si O Si O Hf O O O Hf Hf Hf O O O Hf Hf O O O Hf Hf O O Hf O O O O Hf O O Hf Hf Hf O O O O O O Hf O Hf O O O O O Hf O Hf Hf O Hf O Hf O O O O O O Hf O Hf O O O O O Hf Hf O O O O Rb O Dy O Dy Rb O Dy Dy O O Dy O O O Dy O O", "tags": "101011110110010110111010100010111101110000100001001010100100000101101100222222211122122112121111122112221122211121212121212121212211221212111211111111111111111111", "positions_angstrom": [[7.165, 10.143, 15.654], [9.276, 6.598, 8.822], [1.72, 7.945, 14.15], [2.996, 5.014, 5.105], [5.705, 10.321, 10.384], [9.848, 9.005, 14.861], [1.995, 4.798, 11.772], [0.704, 9.862, 12.575], [1.563, 6.036, 6.836], [8.925, 6.427, 10.396], [1.707, 0.462, 11.922], [9.256, 2.443, 7.39], [2.486, 1.594, 8.83], [9.951, 7.616, 12.593], [8.118, 1.306, 7.279], [5.172, 2.455, 10.03], [3.302, 5.726, 11.679], [5.619, 5.34, 8.376], [3.117, 10.311, 11.421], [4.245, 9.594, 10.436], [5.88, 0.698, 13.579], [3.418, 9.474, 7.36], [1.79, 4.116, 13.269], [8.483, 7.932, 8.304], [8.47, 0.133, 13.114], [4.455, 5.193, 5.808], [5.246, 6.572, 5.446], [1.819, 4.564, 6.173], [5.761, 0.362, 15.194], [4.248, 5.209, 7.466], [1.48, 2.72, 14.094], [1.502, 2.537, 9.704], [4.972, 7.6, 14.598], [4.449, 8.009, 10.841], [0.328, 7.123, 8.769], [5.703, 6.194, 12.463], [0.37, 8.562, 13.6], [2.212, 3.568, 10.732], [0.644, 3.569, 8.677], [4.739, 2.2, 7.522], [10.146, 8.079, 6.395], [4.772, 8.794, 6.784], [9.766, 6.194, 11.807], [6.522, 4.073, 7.857], [7.016, 1.912, 6.245], [3.622, 9.763, 8.962], [6.17, 6.789, 7.904], [7.245, 1.63, 11.387], [5.922, 2.996, 6.766], [5.887, 7.631, 6.531], [6.276, 1.378, 10.037], [8.675, 8.676, 6.878], [2.52, 2.649, 15.395], [8.685, 10.321, 6.927], [0.907, 1.345, 10.739], [0.257, 4.085, 6.07], [2.465, 3.141, 6.694], [0.732, 5.671, 11.349], [2.119, 8.528, 7.213], [7.323, 1.287, 8.694], [10.026, 3.853, 7.523], [3.101, 0.407, 6.626], [5.366, 3.873, 5.506], [4.698, 6.433, 11.21], [0.922, 7.451, 7.275], [7.323, 1.242, 12.954], [9.085, 5.104, 12.727], [9.201, 5.213, 7.924], [5.54, 6.194, 14.122], [5.297, 5.571, 9.948], [3.167, 1.871, 7.374], [7.318, 8.254, 6.041], [9.856, 2.525, 22.365], [8.501, 9.529, 23.826], [3.25, 6.025, 23.835], [8.5, 6.024, 23.827], [9.868, 6.024, 22.358], [7.199, 4.272, 23.464], [9.868, 9.526, 22.356], [9.59, 6.064, 20.105], [4.246, 8.12, 18.24], [3.807, 3.611, 17.852], [1.954, 7.775, 23.465], [7.206, 7.776, 23.456], [1.488, 7.389, 18.555], [8.442, 0.789, 21.875], [6.051, 2.527, 23.893], [0.332, 2.662, 18.731], [8.381, 7.77, 19.715], [3.192, 4.267, 21.884], [9.659, 0.963, 18.098], [1.946, 0.777, 23.472], [4.256, 0.587, 18.21], [6.909, 0.597, 18.206], [7.24, 2.58, 19.818], [7.02, 6.203, 19.997], [5.572, 6.255, 18.44], [0.798, 2.525, 23.895], [5.721, 4.273, 22.08], [5.721, 9.553, 18.672], [3.053, 4.071, 19.739], [4.616, 6.025, 22.363], [0.472, 4.273, 22.082], [6.06, 6.03, 23.885], [1.764, 5.743, 16.288], [1.401, 4.5, 18.68], [3.205, 7.777, 21.881], [5.72, 0.779, 22.08], [4.604, 2.526, 22.372], [9.654, 2.467, 20.28], [2.982, 0.868, 19.813], [4.068, 5.98, 19.971], [6.062, 9.524, 23.886], [1.803, 2.516, 20.222], [5.731, 7.777, 22.069], [2.023, 1.51, 13.14], [7.199, 0.778, 23.464], [7.767, 2.391, 14.057], [4.616, 9.527, 22.364], [3.164, 0.891, 16.502], [3.242, 2.528, 23.853], [2.958, 7.961, 19.752], [8.443, 4.266, 21.876], [8.112, 4.421, 19.694], [0.809, 6.029, 23.889], [9.62, 9.513, 20.135], [3.25, 9.528, 23.837], [4.388, 2.514, 20.181], [0.472, 0.78, 22.081], [3.191, 0.789, 21.886], [3.341, 4.591, 16.101], [7.111, 9.425, 20.074], [1.948, 4.272, 23.471], [8.493, 2.527, 23.844], [4.391, 9.6, 20.286], [0.483, 7.776, 22.072], [4.435, 6.046, 16.848], [8.456, 7.777, 21.871], [8.291, 0.772, 19.708], [0.212, 5.947, 17.675], [6.604, 4.546, 18.151], [0.808, 9.522, 23.888], [4.397, 9.996, 15.545], [6.819, 7.84, 17.922], [4.658, 3.042, 12.498], [1.884, 9.68, 19.826], [8.681, 4.393, 14.605], [9.476, 4.164, 18.148], [8.154, 7.69, 15.929], [8.978, 9.739, 10.607], [9.481, 5.937, 16.029], [0.469, 9.55, 18.186], [5.747, 2.48, 18.184], [9.461, 7.822, 17.882], [1.805, 1.34, 18.042], [3.2, 7.968, 15.749], [5.268, 1.724, 16.012], [1.985, 9.785, 16.493], [4.512, 4.95, 14.497], [9.128, 0.638, 15.024], [7.04, 5.98, 14.792], [10.474, 2.576, 14.657]]}, "structure_after_r2SCAN": {"cell_angstrom": [10.5, 10.5, 29.0], "elements": "O Si O O O O Si O O O Si O O O Si O O Si O Si O Si O O O Si O Si Si O Si Si O O O O Si O O O O O Si O O O O O Si Si Si Si O O O O O O O O Si O O Si Si Si O O Si O Si O Hf O O O Hf Hf Hf O O O Hf Hf O O O Hf Hf O O Hf O O O O Hf O O Hf Hf Hf O O O O O O Hf O Hf O O O O O Hf O Hf Hf O Hf O Hf O O O O O O Hf O Hf O O O O O Hf Hf O O O O Rb O Dy O Dy Rb O Dy Dy O O Dy O O O Dy O O", "tags": "101011110110010110111010100010111101110000100001001010100100000101101100222222211122122112121111122112221122211121212121212121212211221212111211111111111111111111", "positions_angstrom": [[7.308, 10.112, 15.338], [9.276, 6.598, 8.822], [1.864, 8.018, 13.829], [2.996, 5.014, 5.105], [5.765, 10.414, 10.361], [10.119, 9.273, 14.669], [2.087, 4.93, 11.651], [0.777, 9.794, 12.207], [1.563, 6.036, 6.836], [8.943, 6.45, 10.398], [1.741, 0.513, 11.796], [9.256, 2.443, 7.39], [2.486, 1.594, 8.83], [9.9, 7.641, 12.627], [8.118, 1.306, 7.279], [5.22, 2.533, 10.022], [3.416, 5.826, 11.688], [5.619, 5.34, 8.376], [3.218, 10.468, 11.379], [4.312, 9.685, 10.411], [6.212, 0.683, 13.178], [3.418, 9.474, 7.36], [1.861, 4.178, 13.105], [8.483, 7.932, 8.304], [8.877, 0.432, 12.954], [4.455, 5.193, 5.808], [5.246, 6.572, 5.446], [1.819, 4.564, 6.173], [5.976, 0.374, 14.756], [4.248, 5.209, 7.466], [1.531, 2.819, 13.94], [1.551, 2.61, 9.676], [5.146, 7.654, 14.355], [4.524, 8.103, 10.814], [0.328, 7.123, 8.769], [5.935, 6.311, 12.262], [0.497, 8.658, 13.387], [2.303, 3.708, 10.602], [0.644, 3.569, 8.677], [4.739, 2.2, 7.522], [10.146, 8.079, 6.395], [4.772, 8.794, 6.784], [9.836, 6.227, 11.776], [6.522, 4.073, 7.857], [7.016, 1.912, 6.245], [3.622, 9.763, 8.962], [6.17, 6.789, 7.904], [7.463, 1.804, 11.212], [5.922, 2.996, 6.766], [5.887, 7.631, 6.531], [6.333, 1.47, 10.019], [8.675, 8.676, 6.878], [2.691, 2.792, 15.113], [8.685, 10.321, 6.927], [0.932, 1.472, 10.713], [0.257, 4.085, 6.07], [2.465, 3.141, 6.694], [0.84, 5.854, 11.283], [2.119, 8.528, 7.213], [7.323, 1.287, 8.694], [10.026, 3.853, 7.523], [3.101, 0.407, 6.626], [5.366, 3.873, 5.506], [4.786, 6.528, 11.149], [0.922, 7.451, 7.275], [7.639, 1.418, 12.763], [9.255, 5.043, 12.644], [9.201, 5.213, 7.924], [5.788, 6.284, 13.899], [5.28, 5.591, 9.915], [3.167, 1.871, 7.374], [7.318, 8.254, 6.041], [10.309, 2.747, 21.765], [8.954, 9.751, 23.225], [3.703, 6.247, 23.235], [8.953, 6.246, 23.227], [10.321, 6.246, 21.758], [7.652, 4.494, 22.864], [10.321, 9.748, 21.756], [10.037, 6.262, 19.45], [4.682, 8.348, 17.642], [4.091, 3.614, 17.328], [2.407, 7.997, 22.865], [7.658, 7.998, 22.856], [1.955, 7.631, 17.922], [8.895, 1.011, 21.275], [6.504, 2.749, 23.293], [0.749, 2.864, 18.122], [8.761, 7.995, 19.148], [3.645, 4.489, 21.284], [9.99, 1.164, 17.45], [2.399, 0.999, 22.872], [4.63, 0.757, 17.669], [7.315, 0.868, 17.616], [7.632, 2.798, 19.257], [7.444, 6.37, 19.443], [5.987, 6.45, 17.891], [1.251, 2.747, 23.294], [6.174, 4.495, 21.48], [6.146, 9.778, 18.031], [3.454, 4.277, 19.17], [5.069, 6.247, 21.762], [0.925, 4.495, 21.482], [6.513, 6.252, 23.285], [2.001, 5.953, 15.752], [1.796, 4.706, 18.096], [3.658, 7.999, 21.281], [6.173, 1.001, 21.48], [5.057, 2.748, 21.772], [10.076, 2.677, 19.665], [3.378, 1.065, 19.255], [4.518, 6.196, 19.442], [6.514, 9.746, 23.286], [2.214, 2.744, 19.632], [6.184, 7.999, 21.468], [1.937, 1.479, 13.109], [7.652, 1.0, 22.864], [7.898, 2.504, 13.985], [5.068, 9.749, 21.764], [3.471, 1.024, 16.001], [3.695, 2.75, 23.253], [3.416, 8.178, 19.162], [8.896, 4.488, 21.276], [8.519, 4.603, 19.099], [1.262, 6.251, 23.289], [10.03, 9.756, 19.578], [3.703, 9.75, 23.236], [4.814, 2.731, 19.612], [0.925, 1.002, 21.481], [3.644, 1.011, 21.286], [3.517, 4.72, 15.704], [7.527, 9.672, 19.456], [2.4, 4.494, 22.871], [8.946, 2.749, 23.244], [4.848, 9.795, 19.689], [0.936, 7.998, 21.472], [4.565, 6.107, 16.59], [8.909, 7.999, 21.271], [8.689, 0.998, 19.121], [0.541, 6.192, 17.202], [7.004, 4.736, 17.537], [1.261, 9.744, 23.288], [4.585, 10.074, 15.033], [7.237, 8.02, 17.416], [4.674, 2.96, 12.45], [2.315, 9.857, 19.306], [8.836, 4.493, 14.576], [9.838, 4.314, 17.522], [8.462, 7.9, 15.454], [8.931, 9.718, 10.525], [9.786, 6.185, 15.622], [0.867, 9.749, 17.666], [6.094, 2.686, 17.625], [9.847, 8.07, 17.391], [2.122, 1.42, 17.561], [3.338, 8.049, 15.422], [5.508, 1.789, 15.491], [2.272, 9.945, 15.988], [4.838, 4.977, 14.241], [9.286, 0.848, 15.008], [7.27, 6.13, 14.59], [10.594, 2.759, 14.65]]}, "notes_on_the_results": {"known_limit": "Where our DFT code holds a lanthanide's 4f shell in the core, it uses pslibrary's PAW files with an added f projector. That projector was set by agreement with VASP, so a repeat in VASP isn't wholly independent. "}, "run_times": ["melt and quench of 2 cells with the learned potential PET-MAD, 64 runs (162 atoms): 2,013 to 7,165 s each on 4 vCPUs (AMD EPYC, Intel Xeon).", "r²SCAN relaxation in our DFT code, 127 runs (162 atoms): 134 to 1,082 s each on 16 vCPUs (AMD EPYC, Intel Xeon).", "HSE06 single point in our DFT code, 4 runs (162 atoms): 441 to 840 s each on 16 vCPUs (AMD EPYC, Intel Xeon)."]}